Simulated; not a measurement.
{"formula": "CH3N2ORb", "space_group": "Pbca", "property": "effective masses", "method": {"name": "r²SCAN+rVV10 without spin–orbit coupling or phonons, as the bare bands' conductivity masses, averaged over each edge's carriers at 300 K", "program": "The DFT code and BoltzTraP2 26.3.1", "known_error": "We have no test on bands as narrow as its holes', whose masses depend strongly on the functional, and whose real carriers often hop as small polarons, while in our tests the electrons' masses of 12 semiconductors were 8% off HSE06's."}, "notes": ["A carrier's mass is the harmonic mean over directions.", "The distance to the next band is the least at one k-point, among the states within 0.1 eV of the edge.", "Values are capped at 50 mₑ. A heavier mass is only rough, and the interpolation's noise can make it far too light.", "Coordinates of k are in the reciprocal axes of the conventional cell.", "The remaining notes are on the crystal's structure and ground state.", "The gap in r²SCAN+rVV10 is typically 20 to 30% too narrow, by our tests."], "structure": {"cell": {"a": 7.14, "b": 7.24, "c": 13.843}, "sites": [["Rb", "8c", 0.1013, 0.0397, 0.1887], ["C", "8c", 0.124, 0.2054, 0.4074], ["O", "8c", 0.0284, 0.6243, 0.1188], ["N", "8c", 0.1633, 0.1991, 0.5057], ["N", "8c", 0.2296, 0.2035, 0.8456], ["H", "8c", 0.1127, 0.0858, 0.5411], ["H", "8c", 0.1601, 0.6457, 0.8813], ["H", "8c", 0.2092, 0.7455, 0.5277]], "relaxed_in": "r²SCAN+rVV10", "starting_structure": "a calculated one from the Materials Project"}, "values": {"electron_mass_mₑ": 0.67, "electron_masses_by_direction_mₑ": {"along a": 0.61, "along c": 0.62, "along b": 0.83}, "electron_density_of_states_mass_mₑ": 0.67, "effective_density_of_conduction_states_at_300_K_per_cm3": 1.4e+19, "conduction_bottom_at": "Γ", "distance_to_the_next_conduction_band_eV": 0.46, "hole_mass_mₑ": 9.5, "hole_masses_by_direction_mₑ": {"along b": 3.8, "along a": 26, "along c": "over 50"}, "hole_density_of_states_mass_mₑ": 13, "effective_density_of_valence_states_at_300_K_per_cm3": 1.2e+21, "valence_top_at": "zone-boundary point k = (0, 0, 0.5)", "distance_to_the_next_valence_band_eV": 0.0}, "ground_state": {"method": "r²SCAN+rVV10", "program": "dft", "energy_above_hull_meV_per_atom": 17, "magnetic_order": "none"}, "notes_on_the_results": {"notes": ["The valence band comes within 0.02 eV of its top at Γ too.", "Holes, whose edge lies at the zone-boundary point k = (0, 0, 0.5): 3.82 mₑ along b, 25.9 along a and 66 along c, with a harmonic mean of 9.50. Their band comes within 0.02 eV of that edge at Γ, where the gap counts as direct. Their density-of-states mass, with all bands and valleys, is 13.1 mₑ. Two bands meet at the edge, to within 5 meV."]}, "run_times": {"this_property": ["r²SCAN+rVV10 single point with band energies, 7 runs (64 atoms, 18 k-points): from 13 s (bands at 1 k-point) to 80 s (bands at 320 k-points) on 16 vCPUs (AMD EPYC), summing to 4.8 min.", "BoltzTraP2, band interpolation and Boltzmann transport (64 atoms, 10 bands, 351 irreducible k-points): 6 s on 4 vCPUs (Intel Xeon).", "Together these used 78 vCPU-minutes."]}}